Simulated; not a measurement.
{"formula": "Cs2Ag2Cl5", "space_group": "P4/mmm", "property": "plasma frequency and Fermi velocity", "method": {"name": "r²SCAN+rVV10", "program": "The DFT code and BoltzTraP2 26.3.1", "known_error": "In our tests on 28 metals, its plasma frequencies missed the measured ones by 13% in the median and were mostly too high, most of all in the magnets Fe and FeSn, at 1.7 and 2.6 times the measured."}, "notes": ["BoltzTraP2 interpolated the bands from 196 irreducible k-points. The sums over the Fermi surface are at 300 K, without spin–orbit coupling. The plasma frequency is Drude's, unscreened. All electrons are taken to have one mean free path λ, which isn't calculated. Correlations that make electrons heavier are left out."], "caution": "Some of these results are doubtful; see the notes after them.", "values": {"plasma_frequency_eV": 2.31, "rms_fermi_velocity_1e5_m_per_s": 6.15, "resistivity_times_mean_free_path_1e-16_ohm_m2": 57.7, "lowest_plasma_frequency_eV": 0.13, "highest_plasma_frequency_eV": 2.83, "resistivity_times_mean_free_path_along_best_axis_1e-16_ohm_m2": 38.5, "resistivity_times_mean_free_path_along_worst_axis_1e-16_ohm_m2": null}, "structure": {"cell": {"a": 5.042, "c": 10.506}, "sites": [["Cs", "1a", 0, 0, 0], ["Cs", "1b", 0, 0, 0.5], ["Ag", "2h", 0.5, 0.5, 0.2525], ["Cl", "1c", 0.5, 0.5, 0], ["Cl", "4i", 0, 0.5, 0.2756]], "relaxed_in": "r²SCAN+rVV10", "starting_structure": "a calculated one from the Alexandria database"}, "ground_state": {"method": "r²SCAN+rVV10", "program": "dft", "energy_above_hull_meV_per_atom": 22, "magnetic_order": "none"}, "notes_on_the_results": {"notes": ["The plasma frequency is 2.83 eV in the ab plane and 0.13 along c, with a root mean square of 2.31. On their own k-mesh, these sums have 0.16 states per eV and atom at the Fermi level.", "The resistivity times λ is 38.5 × 10⁻¹⁶ Ω m² in the ab plane and 11000 along c, with a harmonic mean of 57.7. A product of over 999 isn't given as a value, since it is only rough, and the k-mesh's noise can make it far too low.", "A plasma frequency under 0.2 eV may be mostly the k-mesh's noise.", "The remaining notes are on the crystal's structure and ground state.", "By the formula's charges, there are holes on its Ag or its anions, which r²SCAN+rVV10 may spread too far. So the real crystal may have moments or a gap, as most other salts with such holes do in our calculations."]}, "run_times": {"this_property": ["r²SCAN+rVV10 single point with band energies, 5 runs (9 atoms, 192 k-points): from 9 s (bands at 90 k-points) to 19 s (bands at 320 k-points) on 16 vCPUs (Intel Xeon), summing to 68 s.", "BoltzTraP2, band interpolation and Boltzmann transport, 3 runs (9 atoms, 3 bands): from 3 s (40 irreducible k-points) to 3 s (196 irreducible k-points) on 4 vCPUs (AMD EPYC), summing to 9 s.", "Together these used 19 vCPU-minutes."]}}